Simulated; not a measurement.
{"formula": "LaAu3Sc4O12", "space_group": "Im-3", "property": "phonon spectrum", "method": {"name": "harmonic phonons by finite displacements in r²SCAN", "program": "The DFT code for the forces and phonopy 4.13 for the interpolation, with our own scripts for the force constants and sums", "known_error": "In our tests of r²SCAN on insulators without moments, the highest optical frequency at Γ, without any longitudinal shift, was typically 1.3% from the measured one (91 crystals) and the entropy at 298 K 1.2% (62), with nine in ten within about 6 and 4%, but one soft polar mode was 30% too low."}, "notes": ["The force constants are from frozen waves at 3 distinct wavevectors, on a superlattice that is at least 13 Å across.", "The LO–TO splitting is from Born charges and ε∞ found by perturbation theory with r²SCAN.", "The optical frequencies at Γ are without the shift of the longitudinal modes.", "The sums over the modes are given whether or not the crystal survives to each temperature, and leave out anharmonicity and thermal expansion.", "An instability between the calculated wavevectors could be missed, as could a weak one to a uniform strain.", "The Debye temperature is that of a Debye spectrum with the same mean frequency, and can lie far from the usual one, which rests on the sound waves.", "The dispersion's lines are in the reciprocal axes of the conventional cell, and run from Γ up to the wave that doubles the primitive cell. A point with * is interpolated, which is least sure for the lowest branches, and can make a real mode imaginary. At ζ = 0 the longitudinal modes have their shift for that direction.", "The values leave out spin–orbit coupling.", "The remaining notes are on the crystal's structure and ground state.", "In our tests on compounds of Rh, Ir, Pd, Pt or Au with oxygen or a halogen, the gap in r²SCAN was typically 30 to 50% narrower than HSE06's, which may itself be too wide."], "values": {"has_imaginary_modes": false, "highest_frequency_cm-1": 651, "optical_frequencies_at_gamma_cm-1": [91, 91, 91, 108, 108, 108, 116, 116, 116, 151, 151, 199, 199, 199, 227, 250, 250, 250, 273, 273, 273, 295, 295, 295, 322, 322, 322, 328, 328, 393, 393, 393, 422, 455, 455, 455, 456, 456, 456, 460, 464, 464, 524, 524, 524, 532, 532, 532, 545, 545, 545, 581, 599, 599, 601, 601, 601], "highest_longitudinal_frequency_at_gamma_cm-1": 651, "frequencies_at_zone_boundary_cm-1": {"N": [78, 86, 90, 94, 106, 108, 110, 111, 119, 120, 132, 134, 169, 176, 218, 221, 225, 229, 237, 246, 247, 255, 269, 278, 280, 285, 300, 312, 312, 326, 341, 360, 371, 374, 381, 429, 444, 448, 452, 457, 463, 467, 470, 481, 491, 513, 515, 522, 542, 543, 546, 547, 547, 594, 597, 598, 611, 619, 619, 639], "H": [114, 114, 114, 118, 118, 118, 131, 131, 131, 138, 138, 138, 144, 144, 144, 168, 168, 168, 238, 238, 238, 288, 288, 288, 309, 309, 313, 322, 322, 322, 373, 373, 374, 374, 374, 431, 431, 431, 433, 433, 433, 487, 488, 488, 495, 495, 495, 546, 546, 546, 552, 552, 552, 590, 610, 610, 621, 621, 621, 622]}, "dispersion_cm-1": {"(ζ, 0, 0)": {"ζ = 0": [0, 0, 0, 91, 91, 95, 108, 108, 110, 116, 116, 121, 151, 151, 199, 199, 206, 227, 250, 250, 250, 273, 273, 280, 295, 295, 310, 322, 322, 326, 328, 328, 393, 393, 407, 422, 455, 455, 456, 456, 456, 460, 464, 464, 523, 524, 524, 524, 532, 532, 541, 545, 545, 581, 599, 599, 601, 601, 601, 651], "ζ = 1/2*": [68, 72, 102, 105, 107, 112, 114, 114, 116, 118, 121, 129, 147, 174, 179, 187, 226, 228, 232, 247, 254, 258, 279, 286, 288, 290, 308, 318, 325, 328, 339, 354, 376, 382, 384, 439, 441, 442, 443, 454, 454, 460, 477, 481, 499, 502, 516, 538, 541, 541, 541, 548, 549, 586, 602, 607, 611, 613, 618, 638], "ζ = 1": [114, 114, 114, 118, 118, 118, 131, 131, 131, 138, 138, 138, 144, 144, 144, 168, 168, 168, 238, 238, 238, 288, 288, 288, 309, 309, 313, 322, 322, 322, 373, 373, 374, 374, 374, 431, 431, 431, 433, 433, 433, 487, 488, 488, 495, 495, 495, 546, 546, 546, 552, 552, 552, 590, 610, 610, 621, 621, 621, 622]}, "(ζ, ζ, 0)": {"ζ = 0": [0, 0, 0, 91, 91, 95, 108, 108, 110, 116, 116, 121, 151, 151, 199, 199, 206, 227, 250, 250, 250, 273, 273, 280, 295, 295, 310, 322, 322, 326, 328, 328, 393, 393, 407, 422, 455, 455, 456, 456, 456, 460, 464, 464, 523, 524, 524, 524, 532, 532, 541, 545, 545, 581, 599, 599, 601, 601, 601, 651], "ζ = 1/4*": [48, 50, 88, 95, 98, 103, 111, 111, 114, 116, 117, 127, 157, 177, 191, 213, 216, 220, 236, 237, 260, 277, 282, 283, 286, 294, 296, 316, 317, 325, 330, 341, 384, 387, 391, 436, 440, 450, 456, 457, 460, 461, 468, 473, 505, 518, 519, 521, 536, 541, 543, 546, 546, 585, 599, 600, 606, 610, 611, 645], "ζ = 1/2": [78, 86, 90, 94, 106, 108, 110, 111, 119, 120, 132, 134, 169, 176, 218, 221, 225, 229, 237, 246, 247, 255, 269, 278, 280, 285, 300, 312, 312, 326, 341, 360, 371, 374, 381, 429, 444, 448, 452, 457, 463, 467, 470, 481, 491, 513, 515, 522, 542, 543, 546, 547, 547, 594, 597, 598, 611, 619, 619, 639]}, "(ζ, ζ, ζ)": {"ζ = 0": [0, 0, 0, 91, 91, 95, 108, 108, 110, 116, 116, 121, 151, 151, 199, 199, 206, 227, 250, 250, 250, 273, 273, 280, 295, 295, 310, 322, 322, 326, 328, 328, 393, 393, 407, 422, 455, 455, 456, 456, 456, 460, 464, 464, 523, 524, 524, 524, 532, 532, 541, 545, 545, 581, 599, 599, 601, 601, 601, 651], "ζ = 1/2*": [101, 101, 101, 102, 102, 105, 105, 105, 114, 114, 114, 136, 218, 218, 218, 232, 232, 236, 236, 236, 242, 242, 242, 274, 281, 281, 281, 334, 334, 334, 342, 342, 342, 367, 367, 439, 443, 443, 460, 460, 460, 475, 475, 475, 502, 517, 517, 517, 542, 542, 542, 549, 549, 597, 597, 597, 619, 619, 619, 622], "ζ = 1": [114, 114, 114, 118, 118, 118, 131, 131, 131, 138, 138, 138, 144, 144, 144, 168, 168, 168, 238, 238, 238, 288, 288, 288, 309, 309, 313, 322, 322, 322, 373, 373, 374, 374, 374, 431, 431, 431, 433, 433, 433, 487, 488, 488, 495, 495, 495, 546, 546, 546, 552, 552, 552, 590, 610, 610, 621, 621, 621, 622]}}, "density_of_states": {"bin_width_cm-1": 40, "percent_of_modes": [0, 2, 15, 4, 4, 8, 5, 10, 5, 5, 2, 12, 6, 10, 3, 8, 0]}, "mean_frequency_cm-1": 347, "mean_frequency_by_element_cm-1": {"La": 126, "Au": 153, "Sc": 272, "O": 439}, "debye_temperature_of_the_mean_frequency_K": 666, "widest_gap_cm-1": 29, "branch_groups": [{"branches": 35, "range_cm-1": [0, 407], "kinetic_energy_percent": {"O": 37, "Sc": 31, "Au": 24}}, {"branches": 18, "range_cm-1": [422, 552], "kinetic_energy_percent": {"O": 92}}, {"branches": 7, "range_cm-1": [581, 651], "kinetic_energy_percent": {"O": 94}}], "zero_point_energy_meV_per_atom": 64.6, "vibrational_free_energy_meV_per_atom": {"50 K": 64, "100 K": 63, "200 K": 54, "298 K": 38, "600 K": -49, "1000 K": -219}, "vibrational_entropy_J_per_K_mol_atoms": {"50 K": 1.2, "100 K": 4.6, "200 K": 12.4, "298 K": 19.4, "600 K": 34.5, "1000 K": 46.7}, "isochoric_heat_capacity_J_per_K_mol_atoms": {"50 K": 2.8, "100 K": 7.6, "200 K": 15.2, "298 K": 19.3, "600 K": 23.3, "1000 K": 24.3}, "isochoric_specific_heat_at_298_K_J_per_g_K": 0.351, "mean_on_site_force_constant_N_per_m": {"La": 161, "Au": 432, "Sc": 225, "O": 199}, "rms_displacement_along_one_axis_at_298_K_Å": {"La": 0.069, "Au": 0.057, "Sc": 0.065, "O": 0.074}, "rms_displacement_along_one_axis_at_0_K_Å": {"La": 0.033, "Au": 0.027, "Sc": 0.04, "O": 0.053}}, "structure": {"cell": {"a": 7.845}, "sites": [["La", "2a", 0, 0, 0], ["Au", "6b", 0, 0.5, 0.5], ["Sc", "8c", 0.25, 0.25, 0.25], ["O", "24g", 0, 0.1654, 0.3018]], "relaxed_in": "r²SCAN", "starting_structure": "a calculated one from the Alexandria database"}, "ground_state": {"method": "r²SCAN", "program": "dft", "energy_above_hull_meV_per_atom": 0, "magnetic_order": "none"}, "notes_on_the_results": {"notes": ["The zone's boundary is listed only where a wave doubles the cell. The softest mode there has 48% of its kinetic energy on La, 34% on Au and 10% on Sc, and moves the atoms mostly across the wavevector. La moves furthest."]}, "run_times": {"this_property": ["r²SCAN single point (20 atoms, 128 k-points): 18 s on 4 vCPUs (AMD EPYC).", "r²SCAN single point, 28 runs: from 19 s (20 atoms, 128 k-points) to 48 s (40 atoms, 64 k-points) on 16 vCPUs, summing to 17 min.", "r²SCAN DFPT permittivity and Born charges with their ground state (20 atoms, 4×4×4 k-mesh, further k-points of its own for the field's response): 13 s on 16 vCPUs (AMD EPYC).", "phonopy, phonon spectrum and thermal properties from given force constants (20 atoms): 4 s on 4 vCPUs (AMD EPYC).", "phonopy, phonon density of states from given force constants (20 atoms): 2 s on 4 vCPUs (AMD EPYC).", "phonopy, phonon dispersion from given force constants (20 atoms): 2 s on 4 vCPUs (AMD EPYC).", "Together these used 4.5 vCPU-hours."]}}